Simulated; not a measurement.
{"formula": "Y2FeRhGa4", "space_group": "Amm2", "property": "magnetic ground state among collinear orders", "method": {"name": "r²SCAN", "program": "dft", "known_error": "On metals of V to Ni other than oxides and halides in our tests, it told rightly whether a magnet has a net moment or is an antiferromagnet in 82 of 96, made strong magnets' net moments 14% too large on average, and gave moments to 13 of 22 that have no magnetic order. Its competing phases and elements may have used any of our builds. Put on one zero, their energies agreed within 0.13 meV per atom in nine of ten, but about one magnetic run in fifty ended in another state."}, "notes": ["The moments are spins alone, and a site's is that within a sphere whose radius is about 0.4 of its atom's shortest bond.", "r²SCAN puts the magnetic metals Cr, Fe and Co too low in energy beside many of their compounds, so one that has been made can seem unstable, most of all where that element is among its competing phases.", "Plain r²SCAN's moments in the antiferromagnetic metals that we tested were about right where the measured ones are large, but 1 to 2 μB too high where those are about 2 μB or less. Plain r²SCAN also gives moments, small or large, to many metals that have no magnetic order."], "caution": "Some of these results are doubtful; see the notes after them.", "structure": {"cell": {"a": 6.491, "b": 4.318, "c": 10.246}, "sites": [["Y", "2a", 0, 0, 0], ["Y", "2b", 0.5, 0, 0.1616], ["Fe", "2a", 0, 0, 0.2889], ["Rh", "2b", 0.5, 0, 0.8767], ["Ga", "4c", 0.1926, 0, 0.7124], ["Ga", "4c", 0.3038, 0, 0.4474]], "relaxed_in": "r²SCAN", "starting_structure": "a calculated one from the Open Quantum Materials Database"}, "values": {"magnetic_order": "antiferromagnetic", "kind_of_order_is_decided_in_this_method": true, "net_moment_μB_per_formula_unit": 0.0, "site_moments_μB": {"Fe": [2.75, -2.75]}, "list_of_orders": [{"order": "spins opposed in none of the Fe–Fe pairs at 4.25 Å, none at 5.55 Å and all at 6.61 Å", "energy_meV_per_magnetic_atom": -25}, {"order": "the ground state's order (spins opposed in all of the Fe–Fe pairs at 4.25 Å, half at 5.55 Å and none at 6.61 Å)", "energy_meV_per_magnetic_atom": -3.1}, {"order": "spins opposed in all of the Fe–Fe pairs at 4.25 Å, half at 5.55 Å and all at 6.61 Å", "energy_meV_per_magnetic_atom": -2.8}, {"order": "spins opposed in none of the Fe–Fe pairs at 4.25 Å, all at 5.55 Å and all at 6.61 Å", "energy_meV_per_magnetic_atom": -2.8}, {"order": "parallel spins", "energy_meV_per_magnetic_atom": 0}]}, "ground_state": {"method": "r²SCAN", "program": "dft", "energy_above_hull_meV_per_atom": 91}, "notes_on_the_results": {"notes": ["By their coarse meshes of k-points, the list's energies can be several meV off.", "Spins are opposed in all of the Fe–Fe pairs at 4.32 Å and in half at 5.56 Å. The spins form alternating (011) layers, 4.0 Å apart.", "This is the lowest state found from seven collinear starts. The list's distances and energies, per Fe, are from rougher runs with fewer k-points, on the structure relaxed from parallel spins. With the two compared states relaxed and with the full k-points, this state lies 26 meV per Fe below parallel spins. The order that is lowest in the list ends 3.5 meV per Fe above this one. The list leaves out further states, from +16.4 up.", "This order ends lower than in the list, after a relaxation that strains the crystal by up to 1.8%."]}}